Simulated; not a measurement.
{"formula": "RbGd2CuTe4", "space_group": "Cmcm", "property": "magnetic ground state among collinear orders", "method": {"name": "r²SCAN+rVV10", "program": "dft", "known_error": "On compounds whose moments are Gd's in our tests, it told rightly whether a magnet has a net moment or is an antiferromagnet in 74 of 88, and gave a net moment to 14 of the 68 antiferromagnets. Its competing phases and elements may have used any of our builds. Put on one zero, their energies agreed within 0.13 meV per atom in nine of ten, but about one magnetic run in fifty ended in another state."}, "notes": ["The moments are spins alone, and a site's is that within a sphere whose radius is about 0.4 of its atom's shortest bond.", "The values with spin–orbit coupling rest on a further run, with no atom moved and the spins started along c. All the others leave it out.", "Without spin–orbit coupling, a narrow gap in r²SCAN+rVV10 of a compound of Sb, Te, Hg or Tl can be too wide as well as too narrow.", "With spin–orbit coupling a gap in r²SCAN+rVV10 is usually too narrow, so it needn't be nearer the real one than the gap without."], "caution": "Some of these results are doubtful; see the notes after them.", "structure": {"cell": {"a": 4.402, "b": 15.197, "c": 15.386}, "sites": [["Rb", "4c", 0, 0.1101, 0.25], ["Gd", "8f", 0, 0.3651, 0.0636], ["Cu", "4c", 0, 0.8385, 0.25], ["Te", "4a", 0, 0, 0], ["Te", "4c", 0, 0.4319, 0.25], ["Te", "8f", 0, 0.2659, 0.6136]], "relaxed_in": "r²SCAN+rVV10", "starting_structure": "a calculated one, made by putting other elements into a structure from the Materials Project or the Crystallography Open Database and relaxing it with the learned potential PET-OMat"}, "values": {"magnetic_order": "antiferromagnetic", "kind_of_order_is_decided_in_this_method": true, "net_moment_μB_per_formula_unit": 0.0, "site_moments_μB": {"Gd": [7.02, -7.02]}, "with_spin_orbit": {"sizes_of_spin_moments_μB": {"Gd": 6.99}}, "without_it_on_the_same_k_points": {"sizes_of_spin_moments_μB": {"Gd": 7.02}}, "list_of_orders": [{"order": "the ground state's order (spins opposed in none of the Gd–Gd pairs at 4.40 Å, all at 4.54 Å, all at 4.57 Å, all at 5.74 Å and all at 6.33 Å)", "energy_meV_per_magnetic_atom": -4.3}, {"order": "spins opposed in none of the Gd–Gd pairs at 4.40 Å, all at 4.54 Å, all at 4.57 Å, none at 5.74 Å and all at 6.33 Å", "energy_meV_per_magnetic_atom": -4.0}, {"order": "spins opposed in all of the Gd–Gd pairs at 4.40 Å, none at 4.54 Å, half at 4.57 Å, all at 5.74 Å and all at 6.33 Å", "energy_meV_per_magnetic_atom": -3.4}, {"order": "spins opposed in none of the Gd–Gd pairs at 4.40 Å, all at 4.54 Å, none at 4.57 Å, all at 5.74 Å and all at 6.33 Å", "energy_meV_per_magnetic_atom": -3.1}, {"order": "parallel spins", "energy_meV_per_magnetic_atom": 0}]}, "ground_state": {"method": "r²SCAN+rVV10", "program": "dft", "energy_above_hull_meV_per_atom": 0}, "notes_on_the_results": {"notes": ["By their coarse meshes of k-points, the list's energies can be several meV off.", "Spins are parallel out to 4.40 Å, and opposed in all of the Gd–Gd pairs at 4.54 Å and in all at 4.57 Å. The spins form alternating (001) layers, 2.0 to 5.7 Å apart. The pairs that Te bridges at over 140° are Gd–Te–Gd at 5.74 Å (141°) and 6.33 Å (180°), all opposed.", "This is the lowest state found from 13 collinear starts. The list's distances and energies, per Gd, are from rougher runs with fewer k-points, on the structure relaxed from parallel spins. With the full k-points, and relaxed only where that promised a gain, this state lies 4.2 meV per Gd below parallel spins. Relaxing this order promised next to no gain, so its structure is the one to which the parallel start relaxed. The list leaves out further states, from −3.0 up."]}}